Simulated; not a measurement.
{"formula": "CsHgPuS3", "space_group": "Cmcm", "property": "effective masses", "method": {"name": "r²SCAN+rVV10 without spin–orbit coupling or phonons, as the bare bands' conductivity masses, averaged over each edge's carriers at 300 K", "program": "The DFT code and BoltzTraP2 26.3.1"}, "notes": ["A carrier's mass is the harmonic mean over directions.", "The distance to the next band is the least at one k-point, among the states within 0.1 eV of the edge.", "A density-of-states mass is that of one band with both spins which would hold as many carriers.", "The moments are held in their order, which a real crystal may have lost at 300 K. Another order, even of nearly the same energy, can halve or double a heavy mass.", "Values are capped at 50 mₑ. A heavier mass is only rough, and the interpolation's noise can make it far too light.", "In reality an actinide's 5f bands are much changed by spin–orbit coupling and by correlation, which are left out, so the figures for any edge that is made of them are only a rough guide.", "Coordinates of k are in the reciprocal axes of the conventional cell.", "The remaining notes are on the crystal's structure and ground state.", "A partly filled 5f shell has several states in r²SCAN, and a calculation can end in one that is up to 0.1 eV per atom above the lowest, with another gap and another ranking of the magnetic orders.", "r²SCAN puts the filled 5f levels of plutonium too high and the empty ones too low, so the real gap may be much wider than r²SCAN's.", "r²SCAN+rVV10 can choose the wrong magnetic order, or give one to a crystal that really has none."], "caution": "Some of these results are doubtful; see the notes after them.", "values": {"electron_mass_mₑ": 4.9, "electron_masses_by_direction_mₑ": {"along c": 2.2, "along a": 6.8, "along b": "over 50"}, "electron_density_of_states_mass_mₑ": 4.9, "effective_density_of_conduction_states_at_300_K_per_cm3": 2.7e+20, "conduction_bottom_at": "near k = (0.44, 0, 0)", "distance_to_the_next_conduction_band_of_its_spin_eV": 0.07, "distance_to_the_conduction_bottom_of_the_other_spin_eV": 0.29, "hole_mass_mₑ": 3.1, "hole_masses_by_direction_mₑ": {"along c": 1.3, "along a": 4.8, "along b": "over 50"}, "hole_density_of_states_mass_mₑ": 2.3, "effective_density_of_valence_states_at_300_K_per_cm3": 9e+19, "valence_top_at": "Γ", "distance_to_the_next_valence_band_of_its_spin_eV": 0.0, "distance_to_the_valence_top_of_the_other_spin_eV": 1.64}, "structure": {"cell": {"a": 4.195, "b": 15.277, "c": 10.82}, "sites": [["Cs", "4c", 0, 0.2627, 0.25], ["Hg", "4c", 0, 0.5524, 0.25], ["Pu", "4a", 0, 0, 0], ["S", "4c", 0, 0.9441, 0.25], ["S", "8f", 0, 0.3795, 0.5432]], "relaxed_in": "r²SCAN+rVV10", "starting_structure": "a calculated one from the Alexandria database"}, "ground_state": {"method": "r²SCAN+rVV10", "program": "dft", "energy_above_hull_meV_per_atom": 0, "magnetic_order": "ferromagnetic", "kind_of_order_is_decided_in_this_method": false}, "notes_on_the_results": {"notes": ["Electrons, whose edge lies at a point near k = (0.44, 0, 0): 2.17 mₑ along c, 6.80 along a and 120 along b, with a harmonic mean of 4.87. Their density-of-states mass, that of one band with both spins which would hold as many carriers as all their valleys do, is 4.93 mₑ. At the edge's own wavevector, the next band of its spin lies 0.22 eV higher. Among the states within 0.1 eV of the edge, that vertical distance falls to about 0.07 eV. The other spin's edge lies about 0.29 eV higher.", "Holes, whose edge lies at Γ: 1.32 mₑ along c, 4.79 along a and 83 along b, with a harmonic mean of 3.07. Their density-of-states mass, that of one band with both spins which would hold as many carriers as all their valleys do, is 2.34 mₑ. At the edge's own wavevector, the next band of its spin lies 0.09 eV lower. Among the states within 0.1 eV of the edge, that vertical distance falls to zero. The other spin's edge lies about 1.64 eV lower.", "HSE06 puts the conduction bottom at Γ, so the electrons' masses may differ from these.", "The gap of these bands, 0.63 eV, is well under HSE06's, 2.06, so their edges may be other states than the real ones, or have other shapes.", "The remaining notes are on the crystal's structure and ground state.", "The ground state's moments on plutonium are the spins alone, without the orbital moments that spin–orbit coupling brings. The real moments on plutonium, and their order, may be quite different, or they may vanish.", "The magnetic order is undecided, since the lowest states are too close to rank with confidence."], "on_the_method": {"known_error": "We have no test on magnets or on bands as narrow as its electrons' and holes', whose masses depend strongly on the functional, and whose real carriers often hop as small polarons."}}, "run_times": {"this_property": ["r²SCAN+rVV10 single point with band energies, 7 runs (12 atoms, 120 k-points, spin-polarised): from 52 s (bands at 1 k-point) to 3.2 min (bands at 320 k-points) on 16 vCPUs (Intel Xeon), summing to 13 min.", "BoltzTraP2, band interpolation and Boltzmann transport (12 atoms, 11 bands, 579 irreducible k-points): 15 s on 4 vCPUs (AMD EPYC).", "Together these used 3.4 vCPU-hours."]}}